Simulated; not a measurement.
{"formula": "CsAgZrSe2S", "space_group": "P2_1/m", "property": "relaxed structure and formation energy", "method": {"name": "r²SCAN+rVV10", "program": "dft"}, "notes": ["A learned potential took the relaxation's first steps, and DFT finished it. No distortion of lower symmetry was looked for, except any that an order of spins or orbitals brings, so the crystal may be unstable against one.", "The hull is built from a list of measured and predicted phases of these elements, in the same method. Most of those were relaxed by a learned potential and then loosely by DFT, which in a few left the potential's cell as it was.", "In our tests the cohesive energies of 22 transition metals missed by 0.4 eV per atom on average, and a compound carries its elements' errors in proportion.", "A label such as Se1 counts that element's sites, in the structure's order.", "Our list of phases has no other structure of this formula, so none was compared.", "r²SCAN+rVV10 puts Cu's and Ag's filled d levels too high, so such a compound's gap is typically 0.6 to 1.1 eV too narrow, and can close."], "values": {"formation_energy_eV_per_atom": -1.315, "energy_above_hull_meV_per_atom": 18, "cohesive_energy_eV_per_atom": 4.38, "band_gap_eV": 1.14, "gap_is_direct": false, "least_direct_gap_eV": 1.24, "density_g_per_cm3": 5.24, "volume_Å3_per_atom": 27.58, "magnetic_order": "none", "dimensions_of_bonding": 3, "is_polar": false, "nearest_neighbours_Å": {"Zr–S": 2.5, "Ag–S": 2.59, "Ag–Se": 2.6, "Zr–Se": 2.74, "Cs–S": 3.53}, "neighbours": {"Cs": "3 S (2 at 3.53 and 1 at 4.32 Å), 5 Se (2 at 3.55, 2 at 3.68 and 1 at 3.72 Å), 2 Cs at 3.99 Å and 3 Ag (2 at 4.00 and 1 at 4.09 Å) [1 more S at 5.11 Å]", "Ag": "3 S (2 at 2.59 and 1 at 2.68 Å), 1 Se at 2.60 Å, 2 Ag at 2.83 Å and 2 Zr at 3.18 Å [AgS₃Se tetrahedron, angles 101 to 115°]", "Zr": "1 S at 2.50 Å, 5 Se (4 at 2.74 and 1 at 2.78 Å) and 2 Ag at 3.18 Å [ZrSSe₅ octahedron, angles 82 to 104°]", "Se1": "1 Ag at 2.60 Å, 2 Zr at 2.74 Å and 3 Cs (2 at 3.68 and 1 at 3.72 Å)", "Se2": "3 Zr (2 at 2.74 and 1 at 2.78 Å) and 2 Cs at 3.55 Å", "S": "1 Zr at 2.50 Å, 3 Ag (2 at 2.59 and 1 at 2.68 Å) and 3 Cs (2 at 3.53 and 1 at 4.32 Å)"}, "shortest_distances_of_other_pairs_Å": {"Zr–Zr": 3.99}, "lowest_mixture_of_other_formulas": [{"formula": "CsAgZrSe3", "space_group": "P2_1/m", "share_of_atoms": 0.667, "formation_energy_eV_per_atom": -1.294, "structure_is_from": "OQMD"}, {"formula": "CsAgZrS3", "space_group": "P2_1/m", "share_of_atoms": 0.333, "formation_energy_eV_per_atom": -1.413, "structure_is_from": "OQMD"}], "energy_above_that_mixture_meV_per_atom": 18}, "structure": {"cell": {"a": 9.043, "b": 3.987, "c": 9.961, "beta": 112.82}, "sites": [["Cs", "2e", 0.2455, 0.25, 0.2825], ["Ag", "2e", 0.0729, 0.25, 0.6059], ["Zr", "2e", 0.6908, 0.25, 0.1592], ["Se", "2e", 0.1229, 0.25, 0.8807], ["Se", "2e", 0.5239, 0.25, 0.8589], ["S", "2e", 0.7622, 0.25, 0.428]], "relaxed_in": "r²SCAN+rVV10", "before_relaxation": {"source": "a calculated one from the Open Quantum Materials Database", "space_group": "P2_1/m", "cell": {"a": 9.151, "b": 4.03, "c": 10.225, "beta": 113.55}, "sites": [["Cs", "2e", 0.2462, 0.25, 0.2802], ["Ag", "2e", 0.0778, 0.25, 0.6058], ["Zr", "2e", 0.6904, 0.25, 0.1631], ["Se", "2e", 0.1239, 0.25, 0.8753], ["Se", "2e", 0.5267, 0.25, 0.8639], ["S", "2e", 0.7603, 0.25, 0.4279]]}}, "notes_on_the_results": {"notes": ["Through its 1 Se and 3 S, Ag shares edges with 2 Ag and 2 Zr, and corners with 2 Ag (Ag–S–Ag 101°) and 1 Zr. Through its 5 Se and 1 S, Zr shares edges with 2 Ag and 4 Zr, and a corner with 1 Ag. That count leaves out Cs.", "The formation energy is relative to bcc Cs, fcc Ag, ω-Zr (lower in r²SCAN+rVV10 than its usual form), trigonal Se and orthorhombic S₈.", "No moments survive from a start with parallel spins.", "The band gap is indirect, from Γ to the zone-boundary point k = (0, 0, 0.5). The least direct gap lies at a point near k = (0, 0, 0.11). Here k is in the reciprocal axes of the conventional cell."], "on_the_method": {"known_error": "On compounds with a large volume per atom in our tests, it missed measured formation enthalpies by 0.06 eV per atom and volumes by 1.7% on average. Its competing phases and elements may have used any of our builds. Put on one zero, their energies agreed within 0.13 meV per atom in nine of ten, but about one magnetic run in fifty ended in another state."}}, "run_times": {"relaxation_and_ground_state": ["The learned potential PET-MAD, first guess at the structure, which DFT may not use (12 atoms): 13 s on 4 vCPUs (AMD EPYC).", "r²SCAN+rVV10 single point (12 atoms, 32 k-points, spin-polarised): 26 s on 4 vCPUs (Intel Xeon).", "r²SCAN+rVV10 single point (12 atoms, 120 k-points): 16 s on 16 vCPUs (Intel Xeon).", "r²SCAN+rVV10 relaxation (12 atoms, 32 k-points, 7 steps): 14 s on 16 vCPUs (Intel Xeon).", "r²SCAN+rVV10 single point with band energies, 2 runs (12 atoms, 32 k-points): 8 s (bands at 30 k-points) and 21 s (bands at 86 k-points) on 16 vCPUs (Intel Xeon).", "r²SCAN+rVV10 single point with band energies (12 atoms, 32 k-points, bands at 21 k-points): 21 s on 4 vCPUs (Intel Xeon).", "Together these used 20 vCPU-minutes."]}}